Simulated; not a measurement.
{"formula": "Ba5NbN4F2", "space_group": "Amm2", "property": "orbital make-up of the electronic states", "method": {"name": "r²SCAN, with Löwdin's projections of the states", "program": "our DFT code", "known_error": "In our tests on 61 crystals, our DFT code and VASP agreed within 0.05 eV on a centre and 1 point on a share nine times in ten, but another choice of orbitals often changes a share by 10 to 60% of itself, and typically moves a centre by 0.1 eV, or by 0.3 for an early metal's d and 0.7 for a metal's p."}, "notes": ["Our DFT code projects the states on free atoms' orbitals, made orthogonal by Löwdin's method, and our own script averages over energy, so counts and shares are approximate.", "A shell's centre is the mean energy of the middle 80% of its filled states, over all its element's atoms, and its marks are the means around their 10% and 90% points. Its count includes its share of the bonds, so a formally empty shell has one too.", "What a shell has below the lowest energy that is counted, as in the 2s bands of N, O and F, is left out, so its count can be short.", "Energies are from the valence-band top, and states are counted down to −12 eV, or −17 for Ba 5p. A shell may have gaps between its marks, so its centre is a mean and needn't be a level. Weight in a distant band can pull a mark far out, and the centre too.", "The shares of the highest filled and the lowest empty state are means over any states that are degenerate with them. Those within 0.3 eV can differ, since a flatter band nearby can outweigh that state.", "The rest of the states lies in shells that aren't named, such as most elements' outer s, or in no orbital, as between the atoms. Most metals' empty p shells aren't projected on, so their neighbours' counts and shares take in part of that weight.", "The empty d shell of Ba is projected on for the shares, and not for the counts.", "The d shell of Ba is wide enough to take in part of the neighbours' states, so its weight in the filled states can be too high.", "These states are calculated without spin–orbit coupling, which would split Ba 5p.", "The remaining notes are on the crystal's structure and ground state.", "r²SCAN can choose the wrong magnetic order, or give one to a crystal that really has none."], "structure": {"cell": {"a": 7.869, "b": 10.44, "c": 6.378}, "sites": [["Ba", "2a", 0, 0, 0], ["Ba", "8f", 0.2747, 0.1765, 0.484], ["Nb", "2b", 0.5, 0, 0.9936], ["N", "4c", 0.2981, 0, 0.1745], ["N", "4e", 0.5, 0.1546, 0.8146], ["F", "4d", 0, 0.2356, 0.7636]], "relaxed_in": "r²SCAN", "starting_structure": "a calculated one from the Alexandria database"}, "values": {"filled_shells": {"Ba 5p": {"electrons_per_atom": 5.9, "centre_eV": -14.18, "lower_mark_eV": -15.4, "upper_mark_eV": -12.9}, "Nb 4d": {"electrons_per_atom": 3.0, "centre_eV": -3.82, "lower_mark_eV": -4.0, "upper_mark_eV": -3.5}, "N 2p": {"electrons_per_atom": 4.4, "centre_eV": -2.92, "lower_mark_eV": -3.9, "upper_mark_eV": -1.9}, "F 2p": {"electrons_per_atom": 5.7, "centre_eV": -7.14, "lower_mark_eV": -7.4, "upper_mark_eV": -6.9}}, "shares_within_0.3_eV_of_the_valence_band_top_percent": {"Ba 5d": 54, "N 2p": 9, "Nb 4d": 2, "F 2p": 2, "the rest": 33}, "shares_within_0.3_eV_of_the_conduction_band_bottom_percent": {"Ba 5d": 68, "N 2p": 7, "Nb 4d": 4, "F 2p": 1, "the rest": 20}, "shares_of_the_highest_filled_state_percent": {"Ba 5d": 51, "N 2p": 13, "F 2p": 2, "Nb 4d": 1, "the rest": 32}, "shares_of_the_lowest_empty_state_percent": {"Ba 5d": 60, "Nb 4d": 4, "N 2p": 3, "F 2p": 1, "the rest": 32}}, "ground_state": {"method": "r²SCAN", "program": "our DFT code", "energy_above_hull_meV_per_atom": 63, "magnetic_order": "antiferromagnetic"}, "notes_on_the_results": {"notes": ["The highest energy at which Ba 5p holds most of the states is −13.16 eV, with no empty range between that and the next filled states.", "The remaining notes are on the crystal's structure and ground state.", "Each spin is spread over several atoms or lies between them. The spin density's absolute value adds up to 0.88 μB per formula unit, and the moments within atomic spheres, without their signs, to 0.14. The state that counts as parallel spins has a net moment of 1.00 μB per formula unit."]}, "run_times": {"this_property": ["Our DFT code, r²SCAN single point with density of states, 2 runs (24 atoms, 60 k-points, 315-point k-mesh for the density of states, spin-polarised): 4.5 to 7.3 min each on 16 vCPUs (Intel Xeon).", "Of these, the runs added for the analysis of the shells (methods run: r²SCAN) used 72 vCPU-minutes.", "Of these, the runs added for the analysis of the band edges (methods run: r²SCAN) used 2.0 vCPU-hours.", "A calculation may also rest on runs that weren't added for it."]}}